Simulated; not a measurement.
{"formula": "FeGa2S4", "space_group": "I-42m", "property": "refractive index and optical absorption", "method": {"name": "r²SCAN by independent particles, moved to HSE06's gap, without excitons, local fields, phonons or spin–orbit coupling", "program": "dft", "known_error": "We have no test on magnets, and in our tests on 54 other crystals with direct gaps over 1.2 eV, it missed the refractive index measured below the gap by 3% on average."}, "notes": ["HSE06 can open a false gap in a magnetic chalcogenide, pnictide or intermetallic compound of V, Cr, Fe, Co or Ni that is really a metal, or make a real gap far too wide: in one of our tests three times the measured one.", "The onsets share the error of HSE06's gap. In our tests on 44 magnetic insulators of 3d metals, HSE06 missed the measured gap, mostly an edge of absorption, by 0.7 eV on average, and was usually too wide.", "The remaining notes are on the crystal's structure and ground state.", "r²SCAN can choose the wrong magnetic order, or give one to a crystal that really has none."], "caution": "Some of these results are doubtful; see the notes after them.", "structure": {"cell": {"a": 5.178, "c": 10.967}, "sites": [["Fe", "2a", 0, 0, 0], ["Ga", "4d", 0, 0.5, 0.25], ["S", "8i", 0.2437, 0.2437, 0.3759]], "relaxed_in": "r²SCAN", "starting_structure": "a calculated one from the Alexandria database"}, "values": {"refractive_index_at_long_wavelengths": 2.27, "electronic_permittivity": 5.15, "refractive_index_at_589_nm": 2.36, "refractive_index_at_589_nm_by_polarisation": {"across c": 2.34, "along c": 2.4}, "birefringence_at_long_wavelengths": 0.056, "birefringence_at_589_nm": 0.067, "abbe_number": 18, "onset_of_direct_absorption_at_1_per_μm_eV": 2.99, "onset_above_band_gap_eV": 0.25, "onset_of_direct_absorption_at_10_per_μm_eV": 3.51, "direct_absorption_at_589_nm_per_μm": 0, "efficiency_of_an_ideal_solar_cell_0.5_μm_thick_by_direct_absorption_percent": 3.9}, "ground_state": {"method": "r²SCAN", "program": "dft", "energy_above_hull_meV_per_atom": 0, "magnetic_order": "antiferromagnetic"}, "notes_on_the_results": {"notes": ["Every transition is moved up by 1.97 eV, which makes the least direct gap 2.82 eV, as in HSE06. The band gap in HSE06 is 2.73 eV, and without phonons nothing is absorbed between the two.", "The transition across r²SCAN's least direct gap is forbidden or nearly so: its Kane energy 2|p|²/m is under 0.01 eV. The first transition at that point whose mean Kane energy is 1 eV or more lies 1.96 eV higher.", "Some polarisation reaches 1 per μm at 2.93 eV, and at 3.39 eV all of them do, a spread of 0.45 eV. By axis, it is first reached at 2.96 eV across c and 3.35 eV along c.", "Up to 10 eV, the mean ε₂, smoothed, has peaks of 1.5 at 3.6 eV and 8.7 at 8.0 eV.", "Sunlight (AM1.5G) offers 3.7 mA/cm² above the band gap of 2.73 eV, of which a film 500 nm thick on a mirror, with no reflection at its front, absorbs 1.8 by direct transitions. With only the radiative loss of a perfect absorber with that gap, a film's efficiency would be 3.9%. That is as uncertain as the absorption near the edge.", "The shift exceeds the gap that it corrects, so the strength of the absorption near the edge is uncertain. Where that absorption is strong, the index is uncertain too, even at long wavelengths. In a magnet one shift for all transitions is crude, and those within an ion's own shell, which colour many such crystals, are missing.", "The order of its spins splits polarisations that the given structure makes alike, so the spread of the onsets is unsure, and the birefringence may owe something to that order.", "The remaining notes are on the crystal's structure and ground state.", "Without a U, the gap in r²SCAN of a compound with moments on an open d shell can be several times too narrow."]}, "run_times": {"this_property": ["HSE06 single point with band energies (14 atoms, 30 k-points, bands at 6 k-points, spin-polarised): 88 s on 16 vCPUs (AMD EPYC).", "r²SCAN single point with independent-particle optics, 2 runs (14 atoms, 128 k-points, spin-polarised): 35 s (1 k-point for the optics, 31 empty bands) and 10 min (67 empty bands) on 16 vCPUs (AMD EPYC).", "Together these used 3.2 vCPU-hours."]}}